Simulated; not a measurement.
{"formula": "Bi2MgPtO6", "space_group": "P2_1/c", "property": "dielectric response", "method": {"name": "r²SCAN perturbation theory, at 0 K", "program": "dft", "known_error": "In our tests of r²SCAN on salts of Pb or Bi, without spin–orbit coupling, the static permittivity was typically 17% from the measured one and up to 68% (12 crystals), and no electronic permittivity under 10 was compared with a measurement."}, "notes": ["The indices and the reflectance, at normal incidence, hold well below the gap and above the vibrations, and the polarisability is by Clausius and Mossotti's relation. A single permittivity is a mean over directions, and the single index and the reflectance follow from the mean electronic permittivity. The principal indices are listed lowest first, and the birefringence is their spread.", "Tensors have x along a and y in the plane of a and b, and a Born tensor is that of the atom at its site's listed position, with a row for each direction of the field. An element's sites are numbered in the structure's order.", "The listed frequencies are harmonic, at Γ and transverse, with each degenerate set given once. Stability away from Γ wasn't calculated.", "The remaining notes are on the crystal's structure and ground state.", "In our tests on compounds of Rh, Ir, Pd, Pt or Au with oxygen or a halogen, the gap in r²SCAN was typically 30 to 50% narrower than HSE06's, which may itself be too wide.", "With spin–orbit coupling a gap in r²SCAN is usually too narrow, so it needn't be nearer the real one than the gap without."], "caution": "Some of these results are doubtful; see the notes after them.", "values": {"static_permittivity": 27.0, "electronic_permittivity": 6.55, "ionic_permittivity": 20.4, "refractive_index": 2.56, "principal_refractive_indices": [2.436, 2.507, 2.725], "birefringence": 0.289, "reflectance_below_the_gap": 0.192, "electronic_polarisability_Å3_per_formula_unit": 19.5, "static_permittivity_tensor": [[29.7, 0, -3.2], [0, 26.3, 0], [-3.2, 0, 25.0]], "electronic_permittivity_tensor": [[7.42, 0, -0.08], [0, 5.94, 0], [-0.08, 0, 6.29]], "born_charges_e": [{"site": "Bi", "mean": 4.73, "tensor": [[5.14, -0.39, -0.39], [-0.07, 4.5, 0.09], [-0.27, 0.44, 4.54]]}, {"site": "Mg", "mean": 2.51, "tensor": [[2.24, -0.24, 0.28], [0.23, 2.82, 0.33], [-0.21, 0.19, 2.48]]}, {"site": "Pt", "mean": 2.46, "tensor": [[3.07, -0.29, 0.23], [-0.89, 1.86, -0.47], [-0.22, 0.27, 2.46]]}, {"site": "O1", "mean": -2.39, "tensor": [[-2.55, -0.72, -0.36], [-0.8, -2.3, 0.47], [0.03, 0.55, -2.31]]}, {"site": "O2", "mean": -2.42, "tensor": [[-2.66, 0.18, -0.2], [-0.08, -1.93, 0.2], [-0.12, 0.07, -2.66]]}, {"site": "O3", "mean": -2.41, "tensor": [[-2.59, 0.2, 0.68], [0.01, -2.6, 0.12], [0.58, 0.35, -2.04]]}], "infrared_active_frequencies_cm-1": [67, 81, 100, 111, 111, 129, 142, 154, 161, 262, 273, 279, 282, 291, 320, 320, 321, 340, 353, 356, 363, 366, 380, 399, 404, 460, 471, 527, 531, 551, 556, 582, 597], "permittivity_that_each_adds": [0.03, 0.06, 0.74, 2.59, 4.5, 4.48, 1.34, 0.03, 0.01, 0.14, 0.42, 0.01, 0.01, 0.74, 0.79, 0.28, 0.88, 0.13, 0.36, 0.36, 0.03, 1.07, 0.12, 0.04, 0.32, 0.02, 0.14, 0.17, 0.16, 0.28, 0.08, 0.09, 0.03], "other_optical_frequencies_cm-1": [77, 77, 98, 115, 117, 138, 228, 261, 270, 274, 287, 294, 312, 329, 355, 358, 394, 473, 572, 573, 591, 604, 636, 639], "highest_polar_longitudinal_frequency_cm-1": 628}, "structure": {"cell": {"a": 5.541, "b": 5.76, "c": 9.509, "beta": 123.99}, "sites": [["Bi", "4e", 0.2332, 0.0658, 0.7281], ["Mg", "2a", 0, 0, 0], ["Pt", "2d", 0.5, 0, 0.5], ["O", "4e", 0.1632, 0.0387, 0.2563], ["O", "4e", 0.2076, 0.6806, 0.0215], ["O", "4e", 0.3447, 0.2259, 0.0615]], "relaxed_in": "r²SCAN", "starting_structure": "a calculated one from the Alexandria database"}, "ground_state": {"method": "r²SCAN", "program": "dft", "energy_above_hull_meV_per_atom": 20, "magnetic_order": "none"}, "notes_on_the_results": {"notes": ["The k-mesh may be coarse for the vibrations. It wasn't refined further, since a small error in their forces would change the static permittivity by under 4%.", "Of the 20.4 that the ions add to the mean permittivity, 4.50 comes from the vibration at 111 cm⁻¹ (kinetic energy 48% Pt, 37% Bi and 14% O), 4.48 from that at 129 cm⁻¹ (41% Bi, 40% Pt and 16% O) and 2.59 from that at 111 cm⁻¹ (56% Pt, 23% Bi and 18% O). The lowest vibration that adds 0.1 or more is at 100 cm⁻¹ (91% Bi), and adds 0.74. The polar vibrations' mean frequency, weighted by what each adds and taken over inverse squares, is 140 cm⁻¹.", "The lowest optical vibration's kinetic energy is 95% Bi, and the highest one's 100% O.", "The structure's symmetry forbids piezoelectricity."]}, "run_times": {"this_property": ["r²SCAN DFPT Γ-point phonons, permittivity and Born charges with their ground state (20 atoms, 60 k-points, further k-points of its own for the field's response): 65 s on 16 vCPUs (AMD EPYC)."]}}